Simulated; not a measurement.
{"formula": "GaAlAsP", "space_group": "R3m", "property": "pair of antisites", "of": {"defect": "Al and Ga on each other's sites", "charge": 0}, "method": {"name": "r²SCAN supercell, relaxed in a fixed cell", "program": "dft", "known_error": "It wasn't checked against measurement; in our tests larger cells changed it by up to 0.52 eV, and may change it by more where the two atoms aren't neighbours or leave their sites."}, "notes": ["Two nearby atoms of unlike elements, from among Al, As and Ga, were exchanged in a supercell of 64 atoms that repeats every 11.1 Å, and all atoms were relaxed in the fixed cell.", "Only the neutral defect was calculated, though in a crystal with a gap a charged one may cost less.", "The remaining notes are on the crystal's structure and ground state.", "The gap in r²SCAN is typically 20 to 30% too narrow, by our tests."], "caution": "Some of these results are doubtful; see the notes after them.", "structure": {"cell": {"a": 3.937, "c": 19.294}, "sites": [["Ga", "3a", 0, 0, 0], ["Al", "3a", 0, 0, 0.4957], ["As", "3a", 0, 0, 0.8729], ["P", "3a", 0, 0, 0.3728]], "relaxed_in": "r²SCAN", "starting_structure": "a calculated one from the Alexandria database"}, "values": {"energy_to_exchange_two_nearby_atoms_eV": -0.06}, "ground_state": {"method": "r²SCAN", "program": "dft", "energy_above_hull_meV_per_atom": 32, "magnetic_order": "none"}, "notes_on_the_results": {"notes": ["The cheapest pair is Al–Ga (3.87 Å), whose exchange takes −0.06 eV. Since that is below zero, the crystal is lower with some atoms exchanged than in this order.", "The mean distance to the atoms that were nearest to each site goes from 2.41 to 2.41 Å with Ga on Al's site (3 As and 1 P) and from 2.41 to 2.41 Å with Al on Ga's site (1 As and 3 P).", "The crystal's gap in r²SCAN is 1.69 eV, and the swap leaves no level deep in it, and no free electrons or holes.", "A learned potential (PET-OMat) gave DFT its first guesses, and found no other low minimum by pushing the atoms around this pair, leaving aside any in which it goes back. Also relaxed: Al–Ga (4.01 Å), at the same energy. Further pairs were relaxed only with that potential, which puts As–Ga (2.45 Å) and Al–As (2.43 Å) higher, though it can misrank them."]}, "run_times": {"this_property": ["The learned potential PET-OMat, relaxations of a supercell with an antisite pair (64 atoms, 4 defect positions): 36 s on 16 vCPUs (Intel Xeon).", "r²SCAN relaxation in a fixed cell, 3 runs (64 atoms, 4 k-points, 4 steps): 54 s to 2.8 min each on 4 vCPUs, summing to 5.1 min.", "r²SCAN single point, 6 runs: from 7 s (4 atoms, 432 k-points) to 2.8 min (64 atoms, 3×3×3 k-mesh) on 4 vCPUs (Intel Xeon), summing to 6.4 min.", "r²SCAN single point (64 atoms, 3×3×3 k-mesh): 37 s on 16 vCPUs (AMD EPYC).", "r²SCAN single point (4 atoms, 64 k-points): 3 s on 4 vCPUs (Intel Xeon 6975P-C).", "Together these used 66 vCPU-minutes.", "Its runs, timed or not, include those on the perfect crystal."]}}